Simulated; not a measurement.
{"formula": "BaSe", "space_group": "Fm-3m", "property": "point defect", "of": {"defect": "O on Se's site"}, "method": {"name": "r²SCAN+rVV10 supercell at one k-point, searched from several starting structures in PBEsol, corrected for its size, and set against HSE06's band edges", "program": "VASP 6.6.1, with our DFT code for the band edges and the permittivity, and pydefect 0.10.1 for the correction", "known_error": "This sort of defect wasn't checked systematically, but donors' levels deeper than 0.1 eV were 0.4 eV from measured ones on average, and anion vacancies' 0.6 eV, and localised holes were up to 0.8 eV too deep; formation energies were 0.5 eV off for Schottky and Frenkel pairs, nearly all in halides, and a like calculation of neutral oxygen vacancies was 0.8 eV off."}, "notes": ["Charges from +2 to −2 were calculated, in a supercell of 54 atoms whose images lie 14.0 Å apart. There, at one mean-value k-point, away from Γ, VASP relaxed 18 defect structures with PBEsol, and then, with r²SCAN+rVV10, the best at each charge that the defect held. A relaxation stops, often at its first step in the second functional, once it is predicted to gain under 4 meV more in the first or 8 meV in the second, and that gain is counted. One that runs out of steps may have up to 50 meV left. The size correction (after Kumagai and Oba) uses a static permittivity of 11.9.", "O₂ is taken as no richer than at 1000 K and 1 bar, and all else is at 0 K.", "The remaining notes are on the crystal's structure and ground state.", "The gap in r²SCAN+rVV10 is typically 20 to 30% too narrow, by our tests."], "caution": "Some of these results are doubtful; see the notes after them.", "structure": {"cell": {"a": 6.609}, "sites": [["Ba", "4a", 0, 0, 0], ["Se", "4b", 0.5, 0.5, 0.5]], "relaxed_in": "r²SCAN+rVV10", "starting_structure": "a measured one from the Crystallography Open Database"}, "values": {"host_band_gap_eV": 2.81, "stable_charges": [2, 1, 0], "transition_levels": [{"charges": "+2/+1", "above_valence_band_eV": 0.11, "below_conduction_band_eV": 2.7}, {"charges": "+1/0", "above_valence_band_eV": 0.18, "below_conduction_band_eV": 2.63, "kind": "hole localised at the defect"}], "formation_energy_with_fermi_level_at_valence_band_top_eV": {"+2": 0.88, "+1": 0.99, "0": 1.17}, "formation_energy_with_fermi_level_in_mid_gap_eV": 1.17, "growth_for_these_energies": {"favours_the_defect": "most", "chemical_potentials_from_elements_at_0_K_eV": {"O": -5.66, "Se": -4.79}, "in_equilibrium_with": ["solid BaO from the Materials Project"]}, "unpaired_electrons": {"+2": 0, "+1": 1, "0": 0}, "capture_of_a_carrier": {"charge_before": 1, "captures": "electron", "zero_phonon_line_eV": 2.63, "relaxation_energy_eV": 0.63, "mean_phonon_energy_meV": 14, "huang_rhys_factor": 45.0, "classical_barrier_to_nonradiative_capture_eV": 1.58, "emission_peak_if_radiative_eV": 2.0, "emission_width_at_300_K_eV": 0.43}}, "ground_state": {"method": "r²SCAN+rVV10", "program": "our DFT code", "energy_above_hull_meV_per_atom": 0, "magnetic_order": "none"}, "notes_on_the_results": {"notes": ["Aligned by the mean electrostatic potential, HSE06's valence-band top lies 0.32 eV below r²SCAN+rVV10's, and its conduction-band bottom 0.26 eV above r²SCAN+rVV10's, whose gap is 2.23 eV with the supercell's settings. Unless it is said below, a deep level stays put while those edges move, so its depth changes by that edge's shift.", "At the level (+1/0) the hole is localised on a single O (one with 3 Ba neighbours). Its energy is taken from the orbital that it empties, in the distorted cell with that orbital filled, since r²SCAN would spread it out, and moves with the valence-band top from r²SCAN to HSE06.", "At a charge of 0, it has 3 Ba at 2.64 Å, where Se had 6 Ba at 3.30 Å (of which 3 Ba are now 3.68 Å away), and lies 0.6 Å off the site. At a charge of +2, it has 1 Se at 1.84 Å and 2 Ba at 2.54 Å, where Se had 6 Ba at 3.30 Å (of which 4 Ba are now 4.43 to 5.84 Å away), and lies 2.8 Å off the site. At a charge of +1 the defect has the localised hole. 82% of its orbital is on one O, with 7% on one Ba nearby. The O's 3 bonds to Ba, of 2.64 Å, lengthen by between 0.00 and 0.31 Å. The O moves 0.22 Å relative to those neighbours.", "At a charge of +1 the defect can capture an electron from the conduction-band bottom, which frees 2.63 eV. The atoms then move, by 5.2 amu^½ Å in mass-weighted distance, and give 0.63 eV to phonons, so the emission peaks at 2.00 eV. Of that relaxation, 0.20 eV is the correction for the cell's size, mostly for the ions' polarisation beyond it. The motion and its forces are only those within the cell. By the forces that set off that motion, the phonons' mean energy is 14 meV, and so the Huang–Rhys factor is 45. That makes the band 0.22 eV wide at half its height in the cold, and 0.43 eV at 300 K. The two states' parabolas cross 1.6 eV up, which is the classical barrier to capture without light. Any error in HSE06's gap passes into these energies. Stiff modes rule the phonons' mean energy, so the Huang–Rhys factor is a lower bound. In our tests in GaN, this method's emission peaks were 0.15 to 0.9 eV too low.", "That near the valence-band top, and at so high a charge, (+2/+1) may not lie in the gap at all, given the error of the correction for the cell's size.", "The charge +1 is stable by only 0.03 eV, which is within this method's error, so it may not be stable at all. At a charge of +2 it has moved so far that it is really an interstitial beside a vacancy. An electron that might trap itself beside it wasn't sought. Only the nearest neighbours are listed, so longer bonds may be left out. HSE06 often makes so wide a gap too narrow, by a few tenths of an eV or, in the widest, by over 2 eV, so levels may lie further from one edge or both than is given, and one just inside the true gap may be missed. The edges' error also passes into the formation energies of charged states, and of those with a shallow or localised carrier."]}, "run_times": {"this_property": ["Our DFT code, r²SCAN single point, 2 runs (2 atoms): 5 s (5×5×5 k-mesh) and 5 s (8×8×8 k-mesh) on 4 vCPUs (AMD EPYC).", "Our DFT code, r²SCAN single point with band energies, 4 runs (2 atoms): from 4 s (5×5×5 k-mesh, bands at 11 k-points) to 6 s (5×5×5 k-mesh, bands at 47 k-points) on 4 vCPUs (AMD EPYC), summing to 20 s.", "Our DFT code, HSE06 single point with band energies (2 atoms, 5×5×5 k-mesh, bands at 2 k-points): 10 s on 16 vCPUs (AMD EPYC).", "Our DFT code, r²SCAN DFPT Γ-point phonons, permittivity and Born charges with their ground state (2 atoms, 6×6×6 k-mesh, further k-points of its own for the field's response): 13 s on 4 vCPUs (AMD EPYC).", "pydefect, finite-size charge corrections, 20 runs: 2 to 4 s each on 4 vCPUs (AMD EPYC), summing to 53 s.", "Its runs, timed or not, include those on the perfect crystal, and any on an element, but not those behind its hull of competing phases."]}}